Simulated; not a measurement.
{"formula": "Ti4WAu3", "space_group": "P4/mmm", "property": "a calculation that gave no result", "of": {"calculation": "magnetocrystalline anisotropy", "settings": {"functional": "r2SCAN", "self-consistent": false}}, "method": {"name": "magnetocrystalline anisotropy, for the crystal as relaxed in r²SCAN", "program": "dft"}, "notes": ["The remaining notes are on the crystal's structure and ground state.", "r²SCAN can give a metal moments that are too large, or that the real one lacks, and can choose the wrong order."], "caution": "The crystal's structure or ground state is in some doubt; see the notes after the results.", "structure": {"cell": {"a": 3.149, "c": 13.601}, "sites": [["Ti", "2g", 0, 0, 0.1115], ["Ti", "2g", 0, 0, 0.3697], ["W", "1c", 0.5, 0.5, 0], ["Au", "1d", 0.5, 0.5, 0.5], ["Au", "2h", 0.5, 0.5, 0.2369]], "relaxed_in": "r²SCAN", "starting_structure": "a calculated one from the Alexandria database"}, "ground_state": {"method": "r²SCAN", "program": "dft", "energy_above_hull_meV_per_atom": 67, "magnetic_order": "ferromagnetic", "kind_of_order_is_decided_in_this_method": false}, "notes_on_the_results": {"notes": ["The anisotropy is not settled, since the finest k-mesh gives K = 1.56 MJ/m³, but only to within about 0.65. Spin–orbit coupling is added to the collinear state by second variation. In r²SCAN the spin moments within atomic spheres are Ti2 1.00, Au1 0.07, Au2 0.05 μB. The net spin moment gives μ₀M = 0.24 T. The finest k-mesh has 7,776 points, with 83 empty bands and a smearing of 0.1 eV.", "The remaining notes are on the crystal's structure and ground state.", "The magnetic order is undecided, since the lowest states are too close to rank with confidence."]}, "run_times": {"this_calculation": ["r²SCAN single point with force-theorem magnetic anisotropy (8 atoms, 288 k-points, spin-polarised): 46 s on 4 vCPUs (AMD EPYC).", "r²SCAN single point with force-theorem magnetic anisotropy, 2 runs (8 atoms, 288 k-points, spin-polarised): 94 s (2,304-point k-mesh for the non-self-consistent bands) and 3.0 min (7,776-point k-mesh for the non-self-consistent bands) on 16 vCPUs (Intel Xeon).", "pymatgen, Ewald sums of magnetic dipoles: 1 s on 4 vCPUs (AMD EPYC).", "Together these used 76 vCPU-minutes."]}}